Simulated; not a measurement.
{"title": "Electromigration: the electrons' wind on Hf as it jumps into a vacancy of Al3Hf", "method": "Plane-wave PAW DFT, at 570 eV with a Fermi–Dirac smearing of 0.1 eV and no spin–orbit coupling, in a cell of 128 sites at the cold lattice. r²SCAN relaxed this named jump's ends, from shaken starts, and its path, by a nudged elastic band of five images that also tried three routes to the side, and searched its start and top for lower electronic states. Other routes through the crystal weren't searched here. On a spline through that band, and with no further relaxation, 33 images gave self-consistent Hamiltonians on 4×4×4 k-points, which the program projected on s, p and d orbitals on 2×2×2. The highest energy is that of a parabola through the top three. The wind is from our own script, and not from that program. It sets each Hamiltonian into the infinite crystal, solves for the scattered waves at the Fermi level (broadened by 0.06 eV) to all orders, fills them as a current would with one relaxation time for all, and sums their work on the atom and its yielding neighbours. Between images it interpolates the Hamiltonians by a cubic, and takes more points of that wherever the force peaks. PBEsol, RPBE and LAK take the same path, scaled to each one's own volume of the crystal, and start from the same spin state. This is a jump in the bulk, whereas atoms in a thin line mostly move along its boundaries and faces. LAK's energies aren't given.", "our tests": "From cells of 64 sites to ones of 108 or 125, r²SCAN's K changed by 1 to 11% for the own atoms of Al, Cu and Mo, by 9 µΩ·cm (over half of a value near zero) for Rh's, and by 40% for Ni in NiAl. From about 100 sites to twice as many, it changed by 7% for that jump and by 4% for one of Al in CuAl2. Twice as many images changed it by 2% or less for Mn in Cu and Nb in Al3Nb, by 3 and 12 µΩ·cm (17% and nearly all, of values near zero) for Ir in IrAl and Rh in RhSi, and by 6 to 48% for Co in Cu, Rh, Ir, W and Co2Si, whose electronic state seems to switch on the way. A band of 11 images changed it by at most 5% in five crooked jumps, and twice the broadening raised Mo's by 11%. On unrelaxed jumps in PBEsol, a rough second route through the program's own linear response gave the force at the top within about 15% in Cu and Al and 35% in Mo. The single relaxation time is untested, and matters most where electrons and holes nearly cancel.", "lab check": "This method missed its lab check. Against 14 firmly measured effective charges times resistivities, nearly all in noble or simple metals, the main method had the wrong sign in 1 (sodium, whose cold cell distorted), and erred by a factor of 1.7 on average, with a wrong sign counted as tenfold. Against 14 less certain ones it had the wrong sign in 4, and the factor was 3.3. In transition metals its sign was wrong in 3 of 4. Most measurements include the direct force, and laboratories differ severalfold. We found none for Ru, Mo, Rh, Ir, W or a compound.", "host": {"formula": "Al3Hf", "structure": "D022", "space group": "I4/mmm (139)", "a, b and c in r²SCAN, Å": [3.923, 3.923, 8.852]}, "jump": {"sites": "from the Hf site to another", "length, Å": 3.92, "in units of a, b and c": [0.0, -1.0, 0.0], "its path, in r²SCAN": "With its copies this jump leads only within layers. The path bends 1.2 Å off the straight line. It passes through a well 0.5 eV deep, which may be only the spline's, as the band's own images don't show it."}, "result": {"about": "K is the current's work over the whole jump, divided by the jump's length, the charge e and the current density. It's negative where the atom is pushed along the electrons' flow, towards the anode, and K over the metal's resistivity is the wind's part of this jump's effective charge Z*. The field's direct force isn't in it. An element's measured Z* combines all the jumps that carry it through the crystal, and a solute's also has the flow of vacancies around it.", "the wind's coefficient K, in µΩ·cm, for a current along the jump": {"r²SCAN": -337, "PBEsol": -371, "RPBE": -355, "LAK": -313}, "K with the Fermi level 0.05 eV lower and higher, in r²SCAN": [-309, -358], "direction": "As calculated, with the current along the jump, the wind pushes it along the electrons' flow in each method, and their range is 17% of their mean. K's real sign may be the opposite, since this method often had the wrong sign against the few, uncertain measurements in transition metals. This record's doubts may reach the sign too.", "the size of its mean force at 10 MA/cm², in r²SCAN, eV/µm": 0.34, "the highest energy over the start, with no current, eV": {"r²SCAN": 4.1, "PBEsol": 4.19, "RPBE": 3.77}, "rates": {"about": "The common logarithm of (kT/h) exp(−E/kT), per second, for this jump once the vacancy is there, with the highest energy as E. The prefactor is assumed, so it may be a power of ten or two off. In our tests, larger cells changed such barriers by up to 7%, or by up to about 2.5 powers of ten at 105 °C.", "105 °C": {"r²SCAN": -41.7, "PBEsol": -42.9, "RPBE": -37.3}, "400 °C": {"r²SCAN": -17.5, "PBEsol": -18.2, "RPBE": -15.1}}}, "along the path, in r²SCAN": {"the atom's progress along the jump at each image, Å": [0.0, 0.02, 0.04, 0.05, 0.04, 0.02, -0.03, -0.07, -0.1, -0.08, 0.0, 0.16, 0.38, 0.67, 1.0, 1.36, 1.74, 2.12, 2.5, 2.84, 3.14, 3.39, 3.59, 3.75, 3.87, 3.96, 4.01, 4.04, 4.04, 4.03, 4.0, 3.96, 3.92], "energy at each image, eV": [0.0, 0.2, 0.66, 1.22, 1.79, 2.36, 2.89, 3.2, 3.17, 2.92, 2.71, 2.87, 3.44, 3.99, 4.08, 3.89, 3.74, 3.74, 3.88, 4.05, 4.08, 3.86, 3.51, 3.22, 3.09, 3.09, 3.08, 2.9, 2.47, 1.81, 1.02, 0.32, 0.0], "K in each stretch between images, µΩ·cm (none where the atom advances under 0.08 Å, though the work there counts in the whole)": [null, null, null, null, null, null, null, null, null, null, 70, -96, -503, -517, -467, -572, -619, -591, -489, -454, -518, -301, 52, 260, 126, null, null, null, null, null, null, null], "its nearest atoms in r²SCAN, Å": {"at the start": ["2 Al at 2.77", "2 Al at 2.78", "2 Al at 2.93", "6 Al at 2.96"], "at the top": ["4 Al at 2.78", "1 Al at 2.88", "1 Al at 2.93", "1 Hf at 3.18"]}, "the whole defect's resistivity, µΩ·cm per at.%": {"by our script, with Ziman's formula, along the jump": {"at the start": 35.9, "at the middle image": 58.3}, "at the start, as a mean over directions": {"by that formula": 39.6, "by the program's own solver, in r²SCAN": 37.5}}}, "doubts": ["Some of these results are doubtful; see the notes after them."], "series": ["The electrons' wind on the host atoms in conductors for wiring"], "structures, in r²SCAN": {"crystal": {"primitive vectors, Å": [[0.0, -3.923, 0.0], [-3.923, 0.0, 0.0], [1.9615, -1.9615, -4.4261]], "atoms, Å": ["Hf 0 0 0", "Al -1.9615 -1.9615 0", "Al 0 -1.9615 -2.213", "Al -1.9615 -3.923 -2.213"], "supercell, in primitive vectors": [[-3, -1, 2], [-1, -3, -2], [3, -3, -2]]}, "the jump's two sites, Å": [[0.0, 0.0, 0.0], [-0.0, -3.923, -0.0]], "the atom and its nearest at the start, from its first site": ["Hf 0 -0.002 0", "Al 1.96 1.951 0", "Al -1.96 1.951 -0.002", "Al 1.801 -2.123 0", "Al -1.802 -2.123 0", "Al 0.001 -1.906 2.232", "Al 0 -1.905 -2.231", "Al 0 1.955 -2.216", "Al 0 1.956 2.217", "Al 1.97 0 2.212", "Al -1.97 0 2.212", "Al 1.971 0.001 -2.212", "Al -1.971 0.001 -2.212", "Hf -3.887 -0.037 0", "Hf 3.887 -0.037 0", "Hf 0 3.922 0", "Al 0 0.002 4.424", "Al 0 0.002 -4.425"], "the atom and its nearest at the top, from its first site": ["Hf -0.896 -0.872 -0.001", "Al 0.054 -1.97 -2.367", "Al 0.053 -1.97 2.366", "Al -1.984 0.122 -2.357", "Al -1.984 0.121 2.357", "Al 1.696 -2.129 -0.001", "Al -1.904 1.879 -0.001", "Hf -3.971 -0.046 0", "Al -3.581 -1.945 -2.232", "Al -3.581 -1.943 2.232", "Al -0.001 1.969 -2.204", "Al 1.967 -0.032 2.2", "Al -0.002 1.97 2.205", "Al 1.968 -0.032 -2.2", "Al 1.825 1.814 0", "Al -1.946 -3.976 -2.217", "Al -1.947 -3.975 2.217", "Hf -3.938 -3.812 0", "Al 0.002 -0.002 4.478", "Al 0.002 -0.002 -4.48"]}, "notes_on_the_results": {"doubts": ["Even the cell's outer half moves by 0.08 Å (rms), so the strain fills the cell. ", "Another atom moves 2.8 Å from its site on the way."]}, "run_times": ["r²SCAN relaxation of the perfect crystal (4 atoms): 13 s on 8 vCPUs (AMD EPYC).", "r²SCAN relaxations and nudged elastic band in the DFT code (127 atoms): 19,804 s on 16 vCPUs (Intel Xeon 6975P-C).", "r²SCAN single points along a jump, with their models in local orbitals, in the DFT code (127 atoms): 12,123 s on 32 vCPUs (AMD EPYC).", "PBEsol stresses of the perfect crystal, for its volume, in the DFT code (4 atoms): 16 s on 8 vCPUs (AMD EPYC).", "PBEsol single points along a jump, with their models in local orbitals, in the DFT code (127 atoms): 10,204 s on 32 vCPUs (AMD EPYC).", "RPBE stresses of the perfect crystal, for its volume, in the DFT code (4 atoms): 17 s on 8 vCPUs (AMD EPYC).", "RPBE single points along a jump, with their models in local orbitals, in the DFT code (127 atoms): 17,677 s on 32 vCPUs (Intel Xeon).", "LAK stresses of the perfect crystal, for its volume, in the DFT code (4 atoms): 22 s on 8 vCPUs (AMD EPYC).", "LAK single points along a jump, with their models in local orbitals, in the DFT code (127 atoms): 25,438 s on 32 vCPUs (Intel Xeon).", "r²SCAN residual resistivity in the DFT code (127 atoms): 512 s on 16 vCPUs (AMD EPYC 9755)."]}